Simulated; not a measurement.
{"formula": "IrSn2", "space_group": "Cmce", "property": "plasma frequency and Fermi velocity", "method": {"name": "r²SCAN", "program": "The DFT code and BoltzTraP2 26.3.1", "known_error": "In our tests on 28 metals, its plasma frequencies missed the measured ones by 13% in the median and were mostly too high, most of all in the magnets Fe and FeSn, at 1.7 and 2.6 times the measured."}, "notes": ["BoltzTraP2 interpolated the bands from 14420 irreducible k-points. The sums over the Fermi surface are at 300 K, without spin–orbit coupling. The plasma frequency is Drude's, unscreened. All electrons are taken to have one mean free path λ, which isn't calculated. Correlations that make electrons heavier are left out."], "structure": {"cell": {"a": 12.232, "b": 6.357, "c": 6.36}, "sites": [["Ir", "8d", 0.1194, 0, 0], ["Sn", "8e", 0.25, 0.2456, 0.25], ["Sn", "8f", 0, 0.1597, 0.6596]], "relaxed_in": "r²SCAN", "starting_structure": "a guess, made by putting other elements into another crystal's structure, and relaxing or resizing it with learned potentials"}, "values": {"plasma_frequency_eV": 4.02, "rms_fermi_velocity_1e5_m_per_s": 6.64, "resistivity_times_mean_free_path_1e-16_ohm_m2": 22.3, "lowest_plasma_frequency_eV": 2.07, "highest_plasma_frequency_eV": 4.73, "resistivity_times_mean_free_path_along_best_axis_1e-16_ohm_m2": 16.8, "resistivity_times_mean_free_path_along_worst_axis_1e-16_ohm_m2": 59.6}, "ground_state": {"method": "r²SCAN", "program": "dft", "energy_above_hull_meV_per_atom": 26, "magnetic_order": "none"}, "notes_on_the_results": {"notes": ["The plasma frequency is 4.73 eV along c, 4.66 along b and 2.07 along a, with a root mean square of 4.02. On their own k-mesh, these sums have 0.29 states per eV and atom at the Fermi level.", "The resistivity times λ is 16.8 × 10⁻¹⁶ Ω m² along c, 17.2 along b and 59.6 along a, with a harmonic mean of 22.3.", "The remaining notes are on the crystal's structure and ground state.", "The crystal lies 26 meV per atom above another structure of this formula, a measured one (COD 9009019) in space group Fm-3m."]}, "run_times": {"this_property": ["r²SCAN single point with band energies, 29 runs (12 atoms, 200 k-points): from 14 s (bands at 62 k-points) to 2.5 min (bands at 1,311 k-points) on 16 vCPUs (Intel Xeon), summing to 33 min.", "BoltzTraP2, band interpolation and Boltzmann transport, 5 runs (12 atoms): from 4 s (8 bands, 62 irreducible k-points) to 38 s (8 bands, 2,621 irreducible k-points) on 4 vCPUs (AMD EPYC), summing to 62 s.", "BoltzTraP2, band interpolation and Boltzmann transport, 2 runs (12 atoms, 8 bands): 2.9 min (7,084 irreducible k-points) and 13 min (14,420 irreducible k-points) on 32 vCPUs.", "Together these used 17 vCPU-hours."]}}